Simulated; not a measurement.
{"formula": "HoCoO3", "space_group": "Pnma", "property": "the gap and the moments in a hybrid functional", "method": {"name": "a hybrid functional, starting from the crystal as relaxed in r²SCAN+U (U = 2.3 eV on Co)", "program": "dft", "settings": {"hybrid": "B3LYP"}, "run_in": "B3LYP", "as_run": ["The DFT code calculated the crystal as relaxed in r²SCAN+U, with no atom moved, in B3LYP, which has 20% exact exchange at every range, with parameters fitted to molecules."], "in_general": "Bands and any moments are made self-consistent in the hybrid from the ground state's magnetic order, with atoms held and without spin–orbit coupling. The less a crystal screens, the more exact exchange it needs. In our tests against 125 nonmagnetic solids' measured gaps, HSE06 was mostly nearer where PBE0 gave under 5 eV, which averaged 0.5 too wide. PBE0 was nearer above. Beyond 6.5 eV both fell short. The DFT code gives the levels and the moments, and our own scripts find the band edges among them.", "caveats": ["The 4f electrons of Ho are held in the core, so these bands lack their levels, some of which may really lie inside a gap.", "If this gap lies between the filled and the empty d levels of Co, a hybrid may overstate it, since in pyrite HSE06 sets such levels over 1 eV farther apart than GW does (Zhang and Jiang, 2021, Front. Chem. 9, 747972).", "Our PAW files hold the 4f electrons of Ho in the core, as those of a trivalent ion, so its 4f moments and levels are left out unless a method treats that shell by name."]}, "notes": ["The 4f electrons of Ho are held in the core, so these bands lack their levels, some of which may really lie inside a gap."], "structure": {"cell": {"a": 5.403, "b": 7.334, "c": 5.105}, "sites": [["Ho", "4c", 0.0714, 0.25, 0.4805], ["Co", "4a", 0, 0, 0], ["O", "4c", 0.4725, 0.25, 0.6], ["O", "8d", 0.1991, 0.5503, 0.6935]], "relaxed_in": "r²SCAN+U (U = 2.3 eV on Co)", "starting_structure": "a measured one from the Crystallography Open Database"}, "values": {"band_gap_by_B3LYP_in_eV": 3.36}, "notes_on_the_results": {"notes": ["The DFT code calculated the crystal as relaxed in r²SCAN+U, with no atom moved, in B3LYP, which has 20% exact exchange at every range, with parameters fitted to molecules.", "Band gap (B3LYP): 3.36 eV, indirect, from a point near k = (0, 0.2, 0.15) to Γ. At their nearest, the two edges' k-points lie 0.26 Å⁻¹ apart. The least direct gap is 3.38 eV, at a point near k = (0, 0.23, 0). If this gap lies between the filled and the empty d levels of Co, a hybrid may overstate it, since in pyrite HSE06 sets such levels over 1 eV farther apart than GW does (Zhang and Jiang, 2021, Front. Chem. 9, 747972). r²SCAN+U's own gap is 1.94 eV, from the zone-boundary point k = (0.5, 0, 0.5) to Γ, and its least direct gap is 1.97 eV. Here k is in the reciprocal axes of the conventional cell."]}, "run_times": {"this_calculation": ["B3LYP single point with band energies (20 atoms, 54 k-points, bands at 10 k-points): 2.8 min on 16 vCPUs (AMD EPYC)."]}}